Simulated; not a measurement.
{"formula": "Ag2Cu3Cl8", "space_group": "C2/m", "property": "orbital make-up of the electronic states", "method": {"name": "r²SCAN+U (U = 3 eV on Cu), with Löwdin's projections of the states", "program": "our DFT code", "known_error": "In our tests on eleven compounds of Cr to Ni, VASP's U, which acts on other orbitals than our DFT code's, gave the d states 1 to 9 points more of the valence edge, in one made the lowest empty state another band's, and moved the d states' centre up by up to 0.4 eV and the anion's p down by up to 0.6 in the five where those were compared, while another choice of orbitals often changes a share by 10 to 60% of itself."}, "notes": ["Our DFT code projects the states on free atoms' orbitals, made orthogonal by Löwdin's method, and our own script averages over energy, so counts and shares are approximate.", "A shell's centre is the mean energy of the middle 80% of its filled states, over all its element's atoms, and its marks are the means around their 10% and 90% points. Its count includes its share of the bonds, so a formally empty shell has one too.", "Energies are from the valence-band top, and states are counted down to −12 eV, or −17 for Cl 3p. A shell may have gaps between its marks, so its centre is a mean and needn't be a level. Weight in a distant band can pull a mark far out, and the centre too.", "The U lowers the filled states of the shell that it acts on and raises the empty ones, so these figures depend on its size.", "The shares of the highest filled and the lowest empty state are means over any states that are degenerate with them. Those within 0.3 eV can differ, since a flatter band nearby can outweigh that state.", "The rest of the states lies in shells that aren't named, such as most elements' outer s, or in no orbital, as between the atoms. Most metals' empty p shells aren't projected on, so their neighbours' counts and shares take in part of that weight.", "The remaining notes are on the crystal's structure and ground state.", "In our tests on five chlorides and bromides, the gap in r²SCAN with a U was up to 1.5 eV too narrow.", "r²SCAN+U can choose the wrong magnetic order, or give one to a crystal that really has none.", "Where Cu is beyond divalent, the gap and the moments can be false: r²SCAN with a U gave both to LaCuO₃, whose films are paramagnetic metals (Wang et al., arXiv:2504.07369, 2025)."], "caution": "The crystal's structure or ground state is in some doubt; see the notes after the results.", "structure": {"cell": {"a": 12.454, "b": 6.788, "c": 6.913, "beta": 94.12}, "sites": [["Ag", "4i", 0.2838, 0, 0.8929], ["Cu", "2a", 0, 0, 0], ["Cu", "4h", 0, 0.2468, 0.5], ["Cl", "4i", 0.1087, 0, 0.3946], ["Cl", "4i", 0.3873, 0, 0.58], ["Cl", "8j", 0.1096, 0.2368, 0.8803]], "relaxed_in": "r²SCAN+U (U = 3 eV on Cu)", "starting_structure": "a calculated one from the Alexandria database"}, "values": {"filled_shells": {"Ag 4d": {"electrons_per_atom": 9.9, "centre_eV": -2.02, "lower_mark_eV": -3.6, "upper_mark_eV": -0.8}, "Cu 3d": {"electrons_per_atom": 9.4, "centre_eV": -4.24, "lower_mark_eV": -5.9, "upper_mark_eV": -2.6}, "Cl 3p": {"electrons_per_atom": 5.5, "centre_eV": -3.15, "lower_mark_eV": -5.3, "upper_mark_eV": -1.1}}, "shares_within_0.3_eV_of_the_valence_band_top_percent": {"Cl 3p": 59, "Ag 4d": 39, "Cu 3d": 1, "the rest": 1}, "shares_within_0.3_eV_of_the_conduction_band_bottom_percent": {"Cu 3d": 53, "Cl 3p": 42, "Ag 4d": 2, "the rest": 2}, "shares_of_the_highest_filled_state_percent": {"Cl 3p": 61, "Ag 4d": 34, "Cu 3d": 4, "the rest": 1}, "shares_of_the_lowest_empty_state_percent": {"Cu 3d": 55, "Cl 3p": 40, "Ag 4d": 2, "the rest": 3}}, "ground_state": {"method": "r²SCAN+U", "program": "our DFT code", "energy_above_hull_meV_per_atom": 27, "magnetic_order": "antiferromagnetic"}, "notes_on_the_results": {"notes": ["The remaining notes are on the crystal's structure and ground state.", "The electrons with a U may settle in several states, and this is the lowest that a search found in this cell."]}, "run_times": {"this_property": ["Our DFT code, r²SCAN+U single point with density of states (26 atoms, 60 k-points, 320-point k-mesh for the density of states, spin-polarised): 1.8 min on 16 vCPUs (AMD EPYC)."]}}